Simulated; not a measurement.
{"what": "Modifying a surface, as before an etch: added HF, on a rearranged form of hydroxylated β-Ga₂O₃(010), with terminal OH and bridging OH", "coverage": "2 HF molecules in the cell, which is 1.5 per nm², or 1 for each (1×1) cell of the unreconstructed face", "series": "The coverage changes, through 1, 2, 4, 6 and 8 in the cell.", "method": "Plane-wave PAW DFT in our DFT code, with a smooth cutoff centred on 570 eV, a Γ-centred 2×2 mesh, a dipole correction, and Gaussian smearing of 0.02 eV, extrapolated to zero. Slabs and gases were relaxed in r²SCAN+rVV10. RPBE, rev-vdW-DF2 and HSE06 are single points on the r²SCAN+rVV10 structures and lattice, and of those only rev-vdW-DF2 has dispersion. The cell keeps the untreated lattice, so a modified layer can be strained. Energies have no zero-point, thermal or spin–orbit terms, and none is a barrier. Each slab's energy had a search for lower electronic states, spin-polarised ones included (a lighter one in HSE06). Each gas is the lowest of a few shapes, in each functional's own lowest spin, which needn't be the measured ground state.", "starting_surface": "Ga₄₈H₃₂O₈₈, over 137.4 Å². The slab was cut from the bulk crystal, with 6 planes, of which the lowest 2 are held. Water was split on it, at places that were sought with the learned potential PET-MAD and ranked in r²SCAN+rVV10. Its back has the same ending, which is held too. All that, and any count in its name, describes the surface as it was first made. A further search with nothing added, on learned potentials and then in DFT, found a rearranged form, which is the start here. Its energy against the first, in eV a cell, is -0.88 in r²SCAN+rVV10, +0.19 in RPBE and -0.45 in rev-vdW-DF2. Back bonds broken: 10 Ga–O. New ones: 11 Ga–O. It has 6 fewer OH and 3 more H₂O. Atoms other than H, N, O, S and halogens that lie over 1.2 Å from the first places that they best match: 7 Ga (up to 1.9 Å). A real surface needn't have this form.", "search": "Basin hopping with short anneals, on the learned potentials PET-MAD-XS and PET-MAD-S (1.6), which have no spin, tried 4,180 structures, with the added atoms on the surface, in its bonds and beneath it. The lowest from a search that began on the surface as it was first made was a start and a candidate too. The lowest structures at a neighbouring coverage (after a further search) and with other added elements were also tried here, first on a learned potential. The surface's own atoms could move, but none was added or lost. A structure didn't count if a molecule had come off (but for a hydride that hydrogen bonds hold), if two like added atoms had bonded, if one lay among the held atoms, or if it stood over 6 Å above the starting top. DFT calculated 17 of them and relaxed 9, with PET-MAD-S choosing the optimiser's steps. The lowest in this cell needn't be the real surface's form, nor one that it can reach.", "known_errors": "This surface's values haven't been checked against measurements. On elemental metals, r²SCAN+rVV10 overbound 14 measured adatoms by a mean 12% of their bonds (0.41 eV), and RPBE erred by 5%. Against nine measured enthalpies of reactions among main-group gases, the bare electronic energies were off by a mean 2% (0.16 eV) in r²SCAN+rVV10, 8% in RPBE, 5% in rev-vdW-DF2 and 2% in HSE06. Against four of tungsten's fluorides, which also lack spin–orbit coupling, r²SCAN+rVV10 overbound by a mean 7% (0.9 eV). Removal energies haven't been checked against measurements, and aren't etch rates. They can jump by several eV between coverages, with how well the hole heals. Of about 1,600 whose remaining atoms another calculation also reached, a fifth were over 10% lower with the rest in its lowest known form. RPBE's removal energies can be far below the others'. In one test each on Si, TiN and HfO₂, relaxing the slabs in RPBE at its own volume raised them by 1, 5 and 19% (up to 0.65 eV), which closed under a fifth of that difference. A second search, twice as hard and from another seed, ended over 0.05 eV a cell above or below the first in 3 of 78 plain overlayers, and in 33 of 76 rebuilt layers. Those 33 differed by a median 3% of the mean reaction energy (0.04 eV), and four by over 10%. On the same structures and one k-point, VASP differed from our DFT code by a mean 0.7% in both 173 reaction energies (0.01 eV) and 100 removal energies (0.03 eV).", "lowest_structure_in_r²SCAN+rVV10": "The added atoms lie on the surface, and break none of its back bonds. Still whole: 0 of the 2 HF. Formed, and still on the surface: 1 H₂O.", "reaction_energies_eV (negative is downhill)": [{"reaction": "HF(g) → HF(surface, split or whole)", "mean_from_the_starting_surface": {"r²SCAN+rVV10": -1.3, "RPBE": -0.76, "rev-vdW-DF2": -1.11, "HSE06": -1.03}, "methods_on_its_sign": "they agree", "mean_from_1_to_2_in_the_cell": {"r²SCAN+rVV10": -1.26, "RPBE": -0.9, "rev-vdW-DF2": -1.11, "HSE06": -1.06}}], "taking_off_an_atom": {"about": "The energy to take one atom of the surface into the gas, alone or with ligands from within 5 Å. PET-MAD-S ranked up to 12 unlike atoms that have enough within that reach, mostly with only their own and the nearest others, and DFT relaxed what the easiest of those left behind. That had no further search, so each value is an upper bound on its reaction's energy in this cell. A lone atom was taken from a modified site. Bonds and moves are net changes, since a like atom can drop into the hole. Only these products were tried.", "from_this_surface": [{"leaves_as": "H₂O(g)", "its_unpaired_electrons_in_r²SCAN+rVV10": 0, "energy_eV": {"r²SCAN+rVV10": 0.99, "RPBE": 0.47, "rev-vdW-DF2": 0.91, "HSE06": 0.74}, "methods_on_the_sign": "they agree", "its_ligands": "It had 2 of its 2 ligands already.", "atoms_tried": 12, "largest_move_of_the_rest_Å": 0.17}]}, "the_modified_layer": {"about": "All in r²SCAN+rVV10, as means over each group. For the surface's own atoms, two numbers are the values before and after the modification. Bonds are judged by distance. A back bond joins two of the starting surface's atoms, other than H and terminal groups, and counts as broken once it's 25% longer or another atom has gone into it. ICOHP (more negative for a stronger covalent bond, and not a bond energy) and the bond order ICOBI come from our DFT code's own, still provisional projection, and compare only between bonds of the same elements. Bader's charges are left out where their basins are in doubt. Löwdin's depend on the projection, and show only trends.", "added_atoms": [{"atoms": "2 F, bonded to 1 Ga", "height_over_those_Å": 1.32, "Bader_charge_e": -0.79, "Löwdin_charge_e": -0.53, "F–Ga": {"length_Å": 1.86, "range_Å": [1.83, 1.89], "ICOHP_eV": -5.66, "ICOBI": 0.49}}, {"atoms": "2 H, bonded to 1 O", "height_over_those_Å": -0.1, "Bader_charge_e": 0.64, "Löwdin_charge_e": 0.4, "H–O": {"length_Å": 0.99, "ICOHP_eV": -9.23, "ICOBI": 0.73}}], "lowest_and_highest_added_atom_over_the_starting_top_Å": [-1.47, -0.83], "mean_distance_to_the_nearest_like_added_atom_Å": {"H": 6.76, "F": 4.79}, "the_surface's_atoms": [{"atoms": "2 Ga, bonded to 1 F of the added atoms", "rise_Å": 0.08, "Bader_charge_e": [1.97, 2.03], "change_of_Löwdin_charge_e": 0.03, "back_bonds_an_atom": {"before": 3.5, "kept": 3.5}, "kept_back_bonds": {"to": "O", "length_Å": [1.879, 1.912], "ICOHP_eV": [-5.66, -5.3], "ICOBI": [0.584, 0.533]}}, {"atoms": "2 O, bonded to 1 H of the added atoms", "rise_Å": 0.51, "Bader_charge_e": [-1.3, -1.26], "change_of_Löwdin_charge_e": 0.07, "back_bonds_an_atom": {"before": 1.5, "kept": 1.5}, "kept_back_bonds": {"to": "Ga", "length_Å": [1.905, 2.096], "ICOHP_eV": [-5.47, -3.47], "ICOBI": [0.55, 0.356]}}], "broken_back_bonds_in_the_cell": 0, "held_by_hydrogen_bonds_alone": {"H₂O": 1}}, "levels_eV": {"about": "The edges are the highest filled and lowest empty levels on the mesh, from the vacuum over the top face. The whole slab's are often states of its untreated back, so the upper half's take only levels with a third or more of their weight above about the starting slab's middle, and can jump by 1 eV or more as a level crosses that share. They are a thin slab's, which may be surface states, and aren't the bulk's ionisation energy or electron affinity.", "edges": {"r²SCAN+rVV10": {"before": {"whole_slab": [-6.31, -2.84], "upper_half": [-6.39, -2.84]}, "after": {"whole_slab": [-6.72, -3.22], "upper_half": [-6.76, -3.22]}}, "HSE06": {"before": {"whole_slab": [-7.13, -2.46], "upper_half": [-7.17, -2.46]}, "after": {"whole_slab": [-7.57, -2.85], "upper_half": [-7.62, -2.85]}}}, "rise_of_the_vacuum_level_over_the_held_atoms'_potential": {"r²SCAN+rVV10": 0.44, "RPBE": 0.43, "rev-vdW-DF2": 0.41, "HSE06": 0.46}}, "other_structures": {"others_that_r²SCAN+rVV10_relaxed_to_within_0.01_to_0.2_eV_a_cell": 2, "some_with_other_sites_or_bonds (which needn't be the next lowest)": [{"r²SCAN+rVV10_energy_above_this_one_eV_a_cell": 0.24, "added_atoms": "2 H bonded to 1 O; 1 F bonded to 1 Ga; 1 F bonded to 2 Ga. Broken bonds of the surface's own: 2."}]}, "structure": {"about": "Relaxed in r²SCAN+rVV10, in Cartesian Å, and without its 104 deepest atoms.", "cell": [[11.595, 0.0, 0.0], [-2.913, 11.854, 0.0], [0.0, 0.0, 31.0]], "added": ["H 0.90 2.60 12.94", "F 1.31 8.00 12.92", "F 10.14 4.09 12.90", "H 2.31 9.30 12.31"], "others": ["H 0.67 3.32 14.29", "O 1.35 2.86 13.78", "H 1.43 11.13 13.60", "H 1.48 0.64 13.56", "H 7.19 11.15 13.55", "H 7.22 0.72 13.54", "H 2.79 3.62 13.36", "H 4.04 7.21 13.23", "O -1.54 7.99 13.02", "O 4.87 7.66 13.02", "O 4.28 11.77 13.00", "O -1.50 11.71 13.00", "O 10.12 0.08 13.00", "O 3.62 4.03 12.99", "O 4.31 0.02 12.98", "H -2.03 8.84 12.95", "H 9.38 7.30 12.73", "H 3.31 4.90 12.52", "H -0.43 5.48 12.37", "H 2.13 6.54 12.34", "H 5.52 6.46 12.28", "H 7.02 5.89 12.00", "H 9.00 5.41 11.98", "O 6.04 5.68 11.87", "O 8.52 6.24 11.85", "O 2.86 6.13 11.84", "Ga 5.76 0.09 11.73", "Ga 11.57 0.02 11.72", "Ga 8.66 0.00 11.70", "Ga -0.07 11.73 11.70", "O 2.90 9.76 11.66", "O 0.00 5.99 11.66", "Ga -0.09 7.98 11.64", "Ga 4.59 8.80 11.62", "O 0.02 1.96 11.58", "O 5.76 2.00 11.58", "O 8.53 1.90 11.56", "Ga 4.17 2.90 11.55", "Ga 10.02 2.88 11.54", "O 8.65 9.91 11.54", "O 5.92 9.98 11.52", "O 2.76 1.78 11.49", "O 0.11 9.86 11.43", "H -2.10 9.67 11.12", "O 7.18 0.03 10.32", "O 1.46 11.78 10.29", "O 7.21 11.83 10.28", "O 1.42 0.01 10.27", "Ga 7.15 2.12 10.21", "Ga 1.39 2.05 10.17", "Ga 2.82 6.86 10.15", "Ga 7.26 9.80 10.15", "Ga 8.66 7.00 10.14", "O 4.29 4.06 10.12", "O -1.33 7.89 10.12", "Ga 5.88 4.98 10.11", "O 1.27 7.89 10.10", "Ga 0.09 4.96 10.10", "O 10.11 4.01 10.09", "Ga 1.46 9.83 10.06", "O 4.37 7.85 10.06", "O 1.58 3.93 10.04", "O 7.39 3.98 10.03", "O 7.09 7.92 10.01"]}, "run_times": ["r²SCAN+rVV10 relaxation of the starting surface in our DFT code, with other functionals' single points, 2 runs (168 atoms): 1,103 to 1,606 s each on 16 vCPUs (AMD EPYC, Intel Xeon Platinum 8488C).", "r²SCAN+rVV10 relaxations of a gas in our DFT code, with other functionals' single points, 2 runs (2 to 3 atoms): 800 to 1,851 s each on 8 vCPUs (AMD EPYC).", "relaxations with the treatment undone, on the learned potential PET-MAD-S (1.6): 38 s on 16 vCPUs (AMD EPYC 9755).", "HSE06 single points in our DFT code, from r²SCAN+rVV10's states, 2 runs (168 to 172 atoms): 64 to 95 s each on one H100.", "basin hopping on the learned potentials PET-MAD-XS and PET-MAD-S (1.6), 3 runs (172 atoms): 2,345 to 3,300 s each on 16 vCPUs (AMD EPYC, Intel Xeon).", "r²SCAN+rVV10 relaxations of a coverage's candidates in our DFT code, with other functionals' single points (172 atoms): 6,298 s on 16 vCPUs (Intel Xeon).", "relaxations with a learned potential, and not DFT, 3 runs (172 atoms): 1 to 4 s each on one shared H100.", "r²SCAN+rVV10 relaxations of the surfaces that products leave behind, in our DFT code, with other functionals' single points (169 atoms): 1,510 s on 16 vCPUs (AMD EPYC 9755)."]}